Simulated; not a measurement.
{"step": "dmap* → CH3N(CH3)CH2C(CH3)O* + H*", "covered_by": "dmap*, 4 in the cell, or 2.4 a nm²", "abbreviations": {"dmap": "1-dimethylamino-2-propoxide, C5H12NO"}, "face": "NiAl(110)", "about": "Part of a network of reactions for the thermal atomic layer deposition of NiAl on itself. The slab was cut from the crystal at rev-vdW-DF2's lattice (a = 2.881 Å), and is 6.2 Å thick, with its lowest 50% of atoms held and Al and Ni outermost. In rev-vdW-DF2 it had the lowest surface energy of 8 endings of 5 low-index faces that aren't polar, each in its smallest cell, at chemical potentials midway between those of the film's equilibria with its two neighbouring solids. In rev-vdW-DF2's tests of this slab with Cl, CO and an adatom, a finer k-mesh than the energies' moved an energy of adsorption by up to 0.02 eV (1.2%), a wider cell (where the site was the same) by 0.01 eV (1.1%), and more held layers by 0.04 eV (2.9%), where the percentages are of those energies' mean size.", "method": "Plane-wave PAW DFT in our DFT code. rev-vdW-DF2 made the structures and vibrations, from starts that learned potentials proposed, and r²SCAN+rVV10, optB88-vdW and RPBE are single points on those structures. optB88-vdW is close kin to rev-vdW-DF2, so their agreement shows little. RPBE has no dispersion, so it binds large fragments too weakly, to the slab and to each other. A star marks what is adsorbed. Energies are electronic, with no zero-point energy unless they say so. PET-MAD ran with D3 dispersion. The slab is Al56Ni56, with its lowest 56 atoms held, in a cell of 1.64 nm² by 27.5 Å, with a dipole correction. Its k-mesh is 2×2 shifted for structures and 3×3 for energies, which are extrapolated from a Gaussian smearing of 0.2 eV. Each energy had a search for lower electronic states. rev-vdW-DF2's also tested for a magnet, and the other methods have spin only where it found one. In a bond or a structure the slab's atoms are marked (s) and the layer's (l), and z is from the slab's highest atom under the layer alone. Atoms count as bonded within 1.22 times the sum of their covalent radii plus 0.1 Å, and hollows of different stacking aren't told apart. Wavenumbers are with the slab held still, so by the reduced mass the stretch of a bond to one of its atoms is too low, by up to about half where that atom is much the lighter. The layer is held still too, so the stretch of a heavy atom's bond to one of its light atoms can be several times too low. The layer's copies are spectators, and whatever the equation names is added to them. Every structure has that same count, which stay whole on the slab but are arranged anew, and its energy is taken against the layer alone, as its own search arranged it, which needn't be the lowest way. What is added can squeeze the spectators into the rest of a small cell, which can cost more than on a wide face at this coverage. Only a metal atom that is added, bare or in a complex, may bond to spectators, and not if one of its ligands is their like. Any other bond to one counts as another species, and so as another step. Whether such a layer would form, or last at a process's temperature, isn't tested here. Each reactant and product is at its lowest found, in a cell of its own with the whole layer.", "the_layer_alone_in_rev-vdW-DF2": {"copies_by_their_bonds": {"N to 1 Al; O to 1 Al and 1 Ni": 2, "N to 1 Al; O to 1 Al": 1, "O to 2 Al": 1}}, "search": "The learned potential PET-MAD began 18 scans and 40 guesses with the bonds half made, tried tops in 64 further arrangements of the spectators, and refined the lowest. DFT tried 3 of its lowest paths, and a lower one may exist. Moves between sites, of the spectators too, are taken to be faster than the step.", "known_errors": ["Against 15 barriers of small molecules on Ru, Rh, Ir and NiAl, derived from measurements (three are those of functionals that match molecular beams, one of them RPBE), the mean absolute error was 0.41 eV (46% of the mean size) in rev-vdW-DF2, 0.50 (55%) in r²SCAN+rVV10, 0.35 (39%) in optB88-vdW and 0.16 (18%) in RPBE. On average rev-vdW-DF2 put the 7 from the gas 0.56 eV (77%) too low, the 5 splittings on the surface 0.29 eV (31%) too low and the 3 recombinations 0.28 eV (22%) too high. In rev-vdW-DF2, 29 differences between them of over 0.2 eV (0.87 on average) were 58% off, and 86% had the right sign. So rev-vdW-DF2 missed our pass mark (0.2 eV and 25%, with differences under 50% off and 85% right in sign). RPBE met it. Trends between faces are barely tested. No measured case had a halogen, a precursor or a large ligand, or was on Mo or a silicide.", "That check is of clean faces. Among spectators only two values were checked, water's binding among O on Ru and CO's barrier to burning among O on Rh (with 0.44 of a layer, against the measured 0.5), and the mean absolute error was 0.18 eV (20% of the mean size) in rev-vdW-DF2, 0.33 (37%) in r²SCAN+rVV10, 0.18 (21%) in optB88-vdW and 0.27 (30%) in RPBE. These are too few for a pass.", "A lower arrangement may exist. A fragment that is no step's reactant has seldom had such a start.", "Of 161 random states and tops on covered faces, a search twice as long from another seed found one lower by over 0.1 eV for 29 (18%), by 1.12 eV at most, and only a higher one for 25. It found one for 1 of the 2 that had none.", "In 14 random cases with no spin in the narrower cells, VASP's r²SCAN+rVV10 gave the saddles' heights over their two ends within 0.008 eV of this program's on average (1.0% of their mean size), and 0.04 eV at worst."], "outcome": "The top is a saddle that was converged on DFT's forces, with a negative curvature along its mode. DFT relaxations from its two sides gave the structures before and after it. Those could stop at 0.05 eV/Å, so either may be a shelf and no true minimum.", "top_above_the_reactants_eV": {"covered": {"rev-vdW-DF2": 1.0, "r²SCAN+rVV10": 1.09, "optB88-vdW": 1.09, "RPBE": 1.29, "range": "0.29 eV, 26% of their mean size (0.09 eV without RPBE)"}, "clean": {"rev-vdW-DF2": 1.2, "r²SCAN+rVV10": 1.2, "optB88-vdW": 1.3, "RPBE": 1.3}}, "top_above_the_products_eV": {"covered": {"rev-vdW-DF2": 0.59, "r²SCAN+rVV10": 0.58, "optB88-vdW": 0.51, "RPBE": 1.4, "range": "0.89 eV, 116% of their mean size (0.08 eV without RPBE)"}, "clean": {"rev-vdW-DF2": 0.65, "r²SCAN+rVV10": 0.71, "optB88-vdW": 0.65, "RPBE": 0.47}}, "reaction_energy_eV": {"covered": {"rev-vdW-DF2": 0.41, "r²SCAN+rVV10": 0.51, "optB88-vdW": 0.58, "RPBE": -0.11, "range": "0.69 eV, 171% of their mean size (0.17 eV without RPBE)", "signs": "differ, but only by RPBE's"}, "clean": {"rev-vdW-DF2": 0.56, "r²SCAN+rVV10": 0.49, "optB88-vdW": 0.65, "RPBE": 0.83}}, "rise_of_the_top_from_the_clean_face_eV": {"rev-vdW-DF2": 1.0, "r²SCAN+rVV10": 1.19, "optB88-vdW": 0.79, "RPBE": 0.79, "range": "0.40 eV, 42% of their mean size (0.40 eV without RPBE)", "signs": "agree"}, "rates": {"about": "By transition-state theory, at kT/h over the highest in free energy of the top and the two sides, with no tunnelling, diffusion or count of equivalent paths. Where two fragments meet, a constant is per site, and is to be multiplied by both coverages. The adsorbate's atoms vibrate harmonically on a rigid slab, with imaginary modes and those under 50 cm⁻¹ raised to that, which understates the entropy of what is loosely bound. They leave out the layer's own vibrations and the entropy of its arrangements.", "°C": [200, 300, 400], "forward": {"rev-vdW-DF2_zero_point_change_to_the_top_eV": -0.13, "rev-vdW-DF2_prefactor_over_the_top_at_300_°C_per_s": "3.6e+11", "log10_rate_constant_per_s": {"rev-vdW-DF2": [2.3, 3.9, 5.1], "r²SCAN+rVV10": [1.4, 3.2, 4.5], "optB88-vdW": [1.3, 3.1, 4.4], "RPBE": [-0.8, 1.4, 2.9], "range": [3.1, 2.5, 2.2], "range_without_RPBE": [1.0, 0.8, 0.7]}}, "backward": {"rev-vdW-DF2_zero_point_change_to_the_top_eV": 0.07, "rev-vdW-DF2_prefactor_over_the_top_at_300_°C_per_s": "1.3e+09", "log10_rate_constant_per_s": {"rev-vdW-DF2": [2.3, 3.4, 4.2], "r²SCAN+rVV10": [2.4, 3.5, 4.2], "optB88-vdW": [3.0, 4.0, 4.7], "RPBE": [-6.4, -3.8, -1.9], "range": [9.4, 7.8, 6.6], "range_without_RPBE": [0.7, 0.6, 0.5]}}}, "in_rev-vdW-DF2": {"apart": {"dmap*": "O to 1 Al", "CH3N(CH3)CH2C(CH3)O*": "it lies clear of the slab", "H*": "H to 2 Ni"}, "along_the_path": {"before": {"eV_against_the_top_on_the_structures_mesh": -0.69, "parting_C5–H6_Å": 1.15, "bonded": "H to 1 Ni; O to 1 Al; N to 1 Al"}, "top": {"eV_against_the_top_on_the_structures_mesh": 0.0, "parting_C5–H6_Å": 1.65, "bonded": "H to 1 Ni; O to 1 Al; N to 1 Al"}, "after": {"eV_against_the_top_on_the_structures_mesh": -0.27, "parting_C5–H6_Å": 2.19, "bonded": "C to 1 Ni; H to 1 Al and 2 Ni; O to 1 Al; N to 1 Al"}}, "at_the_top": {"bonds_to_the_slab_Å": {"H6–Ni(s)": [1.56], "O7–Al(s)": [1.81], "N11–Al(s)": [2.18]}, "own_bonds_Å": {"C1–C5": 1.52, "C5–O7": 1.38, "C5–C8": 1.52, "C8–N11": 1.48, "N11–C12": 1.48, "N11–C16": 1.48}, "bader_charge_e": -1.15, "bader_charges_e": {"C1": -0.01, "C5": 0.47, "O7": -1.31, "C8": 0.27, "N11": -1.11, "C12": 0.28, "C16": 0.28}, "work_function_eV": {"the_layer_alone": 2.76, "with_it": 3.32}, "wavenumbers_cm-1": "806i 103 110 137 157 201 215 238 261 288 318 336 360 372 406 447 501 537 561 649 819 854 930 939 999 1008 1037 1075 1085 1148 1165 1196 1226 1288 1340 1360 1375 1399 1410 1419 1428 1430 1438 1443 1445 1676 2799 2878 2891 2899 2960 2976 2987 2993 2997 3042 3116", "to_the_nearest_spectators_Å": ["H19–H(l) 1.97", "H10–O(l) 2.06", "H4–H(l) 2.29"], "structure_Å": "C1 0.00 0.00 2.48; H2 0.34 -0.31 3.49; H3 -0.93 0.58 2.58; H4 0.77 0.65 2.04; C5 -0.21 -1.25 1.65; H6 -0.28 -0.19 0.39; O7 0.96 -1.93 1.40; C8 -1.31 -2.05 2.32; H9 -1.09 -2.08 3.41; H10 -2.26 -1.50 2.19; N11 -1.49 -3.46 1.90; C12 -2.84 -3.88 2.34; H13 -3.61 -3.31 1.78; H14 -2.95 -3.69 3.42; H15 -2.99 -4.95 2.15; C16 -0.50 -4.31 2.59; H17 -0.56 -5.33 2.20; H18 -0.69 -4.30 3.68; H19 0.49 -3.91 2.38; Ni(s) -1.13 -1.10 -0.54; Al(s) 1.30 -2.14 -0.36; Al(s) -1.18 -3.71 -0.24; H(l) 2.32 -4.57 2.63; O(l) -3.53 -0.01 1.56; H(l) 2.69 -0.33 2.83"}}, "notes": ["CH3N(CH3)CH2C(CH3)O* is bound differently on the clean face (C to 1 Ni; O to 2 Al; N to 1 Al), so the two faces' values are of unlike states.", "Some of the clean face's values are from a cell of another width."], "run_times": ["a search for a fragment's layers with the learned potential PET-MAD (283 atoms): 6,608 s on 16 vCPUs (AMD EPYC).", "anneals by molecular dynamics, and relaxations with a learned potential, and not DFT (188 atoms): 114 s on one shared H100.", "relaxations with a learned potential, and not DFT (188 atoms): 2 s on one shared H100.", "rev-vdW-DF2 relaxation of a slab in our DFT code, 5 runs (188 atoms): 220 to 518 s each on 16 vCPUs (AMD EPYC).", "rev-vdW-DF2 single point on a slab in our DFT code, with a search for lower electronic states, 2 runs (188 atoms): 56 to 491 s each on 16 vCPUs (AMD EPYC).", "a search for a fragment's poses with the learned potential PET-MAD (131 atoms): 811 s on 16 vCPUs (AMD EPYC).", "a search for a step's saddles with the learned potential PET-MAD, 2 runs (131 to 207 atoms): 895 to 2,144 s each on 16 vCPUs (AMD EPYC).", "a search for a fragment's poses among spectators with the learned potential PET-MAD (207 atoms): 2,201 s on 16 vCPUs (Intel Xeon).", "rev-vdW-DF2 search for a saddle and its ends in our DFT code, with the learned potential PET-MAD choosing the steps (207 atoms): 4,042 s on 16 vCPUs (Intel Xeon).", "r²SCAN+rVV10 single point on a slab in our DFT code, with a search for lower electronic states (188 atoms): 586 s on 16 vCPUs (AMD EPYC).", "optB88-vdW single point on a slab in our DFT code, with a search for lower electronic states (188 atoms): 96 s on 16 vCPUs (AMD EPYC).", "RPBE single point on a slab in our DFT code, with a search for lower electronic states (188 atoms): 74 s on 16 vCPUs (AMD EPYC).", "rev-vdW-DF2 single point on a slab in our DFT code, with a search for lower electronic states (207 atoms): 361 s on 32 vCPUs (Intel Xeon).", "r²SCAN+rVV10 single point on a slab in our DFT code, with a search for lower electronic states (207 atoms): 172 s on 32 vCPUs (AMD EPYC).", "optB88-vdW single point on a slab in our DFT code, with a search for lower electronic states (207 atoms): 77 s on 32 vCPUs (AMD EPYC).", "RPBE single point on a slab in our DFT code, with a search for lower electronic states (207 atoms): 49 s on 32 vCPUs (AMD EPYC).", "rev-vdW-DF2 force constants of an adsorbate by finite differences in our DFT code, 4 runs (207 atoms): 637 to 2,313 s each on 16 vCPUs (AMD EPYC, Intel Xeon)."]}